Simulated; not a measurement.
{"material": "amorphous Hf₀.₆Ge₀.₄O₂ on 4H-SiC", "family": "amorphous insulators on GaN and silicon carbide", "design": {"channel": "4H-SiC", "host": "Hf", "guest": "Ge", "share": 0.4, "nitrogen": 0}, "what": "one cell of amorphous Hf₀.₆Ge₀.₄O₂", "formula": "Hf21Ge14O70", "method": "Quenched from the melt with the learned potential PET-MAD, which also gave the vibrations, and relaxed with its cell in r²SCAN (our DFT code). The gap with vibrations is from one snapshot, so its difference from the gap at rest is noisy. A gap is at Γ. It passes over one filled level for every 20 anions, and up to as many empty ones that are spread over fewer than ten atoms. The optical permittivity is from r²SCAN in VASP.", "check_against_measurements": {"summary": "Barriers for holes were compared with 18 photoemission values from three groups, mostly of simple oxides on GaN. A change of insulator within one group's values was 0.63 eV off, against 1.03 eV for predicting no change, but among the metal oxides alone it was hardly better than predicting no change. Barriers for electrons failed the same check (1.6 eV off, no better than no change), and oxynitrides, the interface's own dipole and the other properties are unchecked.", "properties": {"barrier for holes": {"bar": "missed, with an error in a change of 0.63 eV, where 0.5 was allowed and predicting no change gives 1.03", "least_change_taken_as_resolved": "0.65 eV"}}, "failed": {"barrier for electrons": "an error in a change of 1.63 eV, against a bar of 0.50 and 1.60 for predicting no change"}}, "known_limit": "Against 12 measured cases on GaN and SiC, ten of this method's conduction edges were within about 0.8 eV, as often high as low. MgO's was about 3 eV too low, and that of an oxide of Al and Ti 1.5 eV too high. So a change in the barrier for electrons between insulators was no better than predicting none.", "caveats": ["By our own rule, a cell is partly crystallised if its cations' strongest Bragg peak is over half a perfect crystal's. Glassy ones have 0.15 to 0.4 of it, and some lie between.", "The hybrid's gaps of these glasses can miss those of real films by about 2 eV either way. Silica's is 9.9 eV against a measured 8.9 (Afanas'ev and Stesmans, 2000), and MgO's barriers on GaN are 2.3 eV for holes and 0.1 for electrons, against a measured 1.2 and 2.8 (Supardan and colleagues, 2019)."], "quench_ps": 14.4, "partly_crystallised": false, "density_g_cm3": 6.89, "optical_permittivity_zz": 3.581, "gap_ev": {"r2scan": 4.208, "hse06": 5.334, "dielectric_dependent_pbe0": 6.388, "dielectric_dependent_pbe0_with_vibrations": 6.124}, "cations": {"Ge": {"anions_around": 4.5, "median_bond_angstrom": 1.778}, "Hf": {"anions_around": 6.238, "median_bond_angstrom": 2.125}}, "largest_force_left_ev_angstrom": 0.052, "structure_from_learned_potential": {"lattice_angstrom": [[11.36, 0.0, 0.0], [0.0, 11.36, 0.0], [0.0, 0.0, 11.36]], "sites_fractional": [["O", 0.6504, 0.5211, 0.8874], ["Ge", 0.3476, 0.8956, 0.836], ["Hf", 0.002, 0.5893, 0.9256], ["O", 0.8879, 0.4228, 0.9296], ["Ge", 0.254, 0.4523, 0.7999], ["O", 0.3438, 0.3242, 0.4801], ["O", 0.3832, 0.7782, 0.9239], ["Ge", 0.6993, 0.1466, 0.5275], ["O", 0.2683, 0.8631, 0.7118], ["O", 0.0558, 0.221, 0.956], ["Hf", 0.9554, 0.3042, 0.3454], ["O", 0.4301, 0.9641, 0.0978], ["O", 0.8943, 0.2762, 0.1661], ["Hf", 0.7331, 0.7293, 0.992], ["O", 0.4953, 0.9142, 0.7388], ["O", 0.8947, 0.7438, 0.0843], ["O", 0.3057, 0.8038, 0.2254], ["O", 0.1208, 0.4879, 0.8597], ["O", 0.0852, 0.7309, 0.8744], ["Hf", 0.1461, 0.501, 0.5127], ["O", 0.656, 0.1206, 0.12], ["O", 0.3042, 0.8662, 0.4671], ["Hf", 0.1894, 0.7455, 0.3711], ["O", 0.8791, 0.0795, 0.0815], ["O", 0.7468, 0.9016, 0.0123], ["O", 0.0575, 0.3399, 0.483], ["O", 0.9329, 0.1079, 0.7938], ["Hf", 0.9113, 0.62, 0.228], ["O", 0.183, 0.6708, 0.5239], ["O", 0.9852, 0.3213, 0.7331], ["O", 0.0535, 0.0894, 0.5449], ["Hf", 0.6546, 0.8522, 0.6706], ["Hf", 0.4834, 0.6316, 0.9256], ["Hf", 0.8965, 0.3906, 0.5957], ["O", 0.3733, 0.5418, 0.8238], ["O", 0.9575, 0.928, 0.9414], ["O", 0.0462, 0.5603, 0.0908], ["O", 0.8263, 0.1858, 0.6077], ["Hf", 0.5021, 0.8199, 0.2114], ["O", 0.768, 0.4653, 0.6886], ["Hf", 0.1908, 0.9601, 0.5897], ["O", 0.4385, 0.2498, 0.0228], ["O", 0.2733, 0.418, 0.0871], ["O", 0.1128, 0.2913, 0.2263], ["O", 0.6886, 0.6775, 0.6257], ["O", 0.8734, 0.9153, 0.3181], ["Hf", 0.8998, 0.9095, 0.1359], ["Ge", 0.4218, 0.383, 0.1017], ["O", 0.4981, 0.9598, 0.3393], ["O", 0.6696, 0.8409, 0.4842], ["Hf", 0.2201, 0.1515, 0.8918], ["Ge", 0.9365, 0.2739, 0.8667], ["O", 0.87, 0.9702, 0.5363], ["O", 0.5196, 0.7016, 0.3317], ["Hf", 0.5152, 0.0986, 0.0242], ["Hf", 0.3041, 0.2388, 0.6279], ["O", 0.7804, 0.9184, 0.7601], ["Ge", 0.7258, 0.5946, 0.7574], ["O", 0.2821, 0.2999, 0.8244], ["O", 0.8406, 0.6532, 0.8526], ["Hf", 0.8063, 0.0247, 0.8976], ["Hf", 0.2515, 0.9532, 0.139], ["O", 0.6262, 0.0421, 0.624], ["O", 0.0411, 0.9262, 0.7045], ["O", 0.5939, 0.2481, 0.495], ["Hf", 0.0487, 0.1532, 0.1371], ["Ge", 0.0707, 0.8791, 0.8503], ["O", 0.2092, 0.5468, 0.3381], ["O", 0.2701, 0.0424, 0.2844], ["Ge", 0.7455, 0.4523, 0.9943], ["O", 0.6174, 0.0801, 0.8723], ["O", 0.3193, 0.0817, 0.5229], ["Hf", 0.1484, 0.4614, 0.1982], ["Ge", 0.9764, 0.9972, 0.4182], ["O", 0.9913, 0.534, 0.5793], ["Ge", 0.5225, 0.0722, 0.7464], ["Ge", 0.9366, 0.062, 0.6464], ["Ge", 0.716, 0.9301, 0.3646], ["O", 0.4843, 0.5117, 0.0496], ["O", 0.217, 0.1209, 0.0679], ["O", 0.0945, 0.8986, 0.4374], ["O", 0.2066, 0.1092, 0.7179], ["Ge", 0.7741, 0.215, 0.0921], ["O", 0.0376, 0.7225, 0.2853], ["O", 0.4687, 0.3549, 0.2442], ["Hf", 0.6447, 0.6526, 0.4391], ["O", 0.7182, 0.0813, 0.3887], ["O", 0.7825, 0.6344, 0.3425], ["O", 0.626, 0.7241, 0.8274], ["O", 0.201, 0.9467, 0.9173], ["Ge", 0.362, 0.9923, 0.3977], ["O", 0.5621, 0.5062, 0.4726], ["O", 0.7781, 0.571, 0.0857], ["O", 0.8204, 0.3454, 0.4403], ["O", 0.9814, 0.4721, 0.2888], ["O", 0.2384, 0.423, 0.6477], ["O", 0.4581, 0.2003, 0.6964], ["O", 0.6771, 0.8709, 0.2295], ["Hf", 0.4964, 0.3619, 0.4137], ["O", 0.0688, 0.9642, 0.1545], ["O", 0.6801, 0.3427, 0.0744], ["O", 0.8025, 0.2134, 0.9284], ["O", 0.9856, 0.1197, 0.3191], ["O", 0.5712, 0.7292, 0.0642], ["O", 0.3904, 0.0511, 0.8721]]}, "structure_after_r2scan": {"lattice_angstrom": [[10.7, -0.124, -0.078], [-0.124, 11.65, 0.488], [-0.078, 0.488, 11.4]], "sites_fractional": [["O", 0.6489, 0.5301, 0.8414], ["Ge", 0.3567, 0.9018, 0.8308], ["Hf", 0.0001, 0.5782, 0.9346], ["O", 0.8721, 0.4349, 0.9148], ["Ge", 0.2539, 0.4346, 0.8114], ["O", 0.3381, 0.3553, 0.4819], ["O", 0.385, 0.7826, 0.9288], ["Ge", 0.7219, 0.1727, 0.5209], ["O", 0.2629, 0.8662, 0.7157], ["O", 0.0551, 0.2389, 0.9792], ["Hf", 0.9923, 0.2697, 0.3607], ["O", 0.4294, 0.9655, 0.0928], ["O", 0.9057, 0.2496, 0.1827], ["Hf", 0.7598, 0.7545, 0.9675], ["O", 0.4977, 0.9305, 0.7365], ["O", 0.8571, 0.7482, 0.1391], ["O", 0.3091, 0.8048, 0.2224], ["O", 0.1139, 0.4696, 0.8745], ["O", 0.1015, 0.7154, 0.8881], ["Hf", 0.1951, 0.4946, 0.4887], ["O", 0.6556, 0.1209, 0.0915], ["O", 0.3115, 0.9017, 0.4655], ["Hf", 0.2014, 0.7757, 0.3787], ["O", 0.8893, 0.069, 0.08], ["O", 0.7154, 0.9108, 0.0238], ["O", 0.094, 0.3073, 0.5068], ["O", 0.9694, 0.0803, 0.827], ["Hf", 0.9244, 0.6062, 0.2461], ["O", 0.2515, 0.6566, 0.4924], ["O", 0.0, 0.3093, 0.7452], ["O", 0.0128, 0.0661, 0.552], ["Hf", 0.6651, 0.8691, 0.6586], ["Hf", 0.4932, 0.6435, 0.908], ["Hf", 0.9274, 0.378, 0.5936], ["O", 0.3701, 0.5354, 0.839], ["O", 0.9169, 0.8703, 0.9422], ["O", 0.0487, 0.5622, 0.1027], ["O", 0.8225, 0.1643, 0.6486], ["Hf", 0.5105, 0.813, 0.1679], ["O", 0.8024, 0.4739, 0.6644], ["Hf", 0.1808, 0.9679, 0.5922], ["O", 0.4473, 0.2633, 0.0289], ["O", 0.3027, 0.4437, 0.0792], ["O", 0.1388, 0.2702, 0.2355], ["O", 0.7007, 0.6949, 0.6204], ["O", 0.8549, 0.8912, 0.3451], ["Hf", 0.857, 0.909, 0.1729], ["Ge", 0.4516, 0.3892, 0.1006], ["O", 0.4923, 0.0573, 0.349], ["O", 0.6138, 0.8565, 0.4814], ["Hf", 0.161, 0.1312, 0.8752], ["Ge", 0.9427, 0.3056, 0.8849], ["O", 0.8336, 0.9339, 0.5702], ["O", 0.5285, 0.7134, 0.309], ["Hf", 0.4946, 0.1095, 0.0039], ["Hf", 0.27, 0.2501, 0.6212], ["O", 0.7758, 0.9529, 0.7712], ["Ge", 0.7566, 0.5924, 0.7316], ["O", 0.2595, 0.2798, 0.8221], ["O", 0.8613, 0.6668, 0.8234], ["Hf", 0.7966, 0.0398, 0.9178], ["Hf", 0.2341, 0.9349, 0.1144], ["O", 0.6189, 0.0554, 0.6011], ["O", 0.0264, 0.906, 0.714], ["O", 0.6034, 0.2702, 0.4955], ["Hf", 0.0621, 0.1309, 0.1573], ["Ge", 0.0531, 0.8543, 0.8609], ["O", 0.2445, 0.5041, 0.3177], ["O", 0.2413, 0.0367, 0.2587], ["Ge", 0.7132, 0.4701, 0.9842], ["O", 0.6122, 0.1018, 0.8581], ["O", 0.2753, 0.1133, 0.4963], ["Hf", 0.1611, 0.4421, 0.1899], ["Ge", 0.9426, 0.9711, 0.4416], ["O", 0.0216, 0.5144, 0.5374], ["Ge", 0.5264, 0.0858, 0.724], ["Ge", 0.9102, 0.0277, 0.6801], ["Ge", 0.6289, 0.9751, 0.3735], ["O", 0.5456, 0.5002, 0.0263], ["O", 0.2134, 0.1036, 0.0487], ["O", 0.0782, 0.8807, 0.4655], ["O", 0.1897, 0.103, 0.7034], ["Ge", 0.7804, 0.2196, 0.0914], ["O", 0.0559, 0.6951, 0.3113], ["O", 0.4951, 0.3727, 0.247], ["Hf", 0.6459, 0.6711, 0.4369], ["O", 0.7399, 0.0858, 0.3989], ["O", 0.7847, 0.613, 0.3557], ["O", 0.6271, 0.752, 0.8243], ["O", 0.1761, 0.9351, 0.9264], ["Ge", 0.336, 0.0361, 0.384], ["O", 0.5565, 0.5292, 0.4807], ["O", 0.8024, 0.584, 0.038], ["O", 0.8414, 0.2907, 0.4596], ["O", 0.9902, 0.4398, 0.296], ["O", 0.2483, 0.4299, 0.6573], ["O", 0.4389, 0.2019, 0.677], ["O", 0.6478, 0.9149, 0.2379], ["Hf", 0.5023, 0.3871, 0.4167], ["O", 0.0541, 0.9364, 0.1636], ["O", 0.7001, 0.3509, 0.0852], ["O", 0.8067, 0.2224, 0.9297], ["O", 0.9923, 0.0918, 0.3307], ["O", 0.5854, 0.7147, 0.0521], ["O", 0.3723, 0.0491, 0.8678]]}, "run_times": ["r²SCAN and HSE06 on the channel's crystal in our DFT code (8 atoms): 8 s on 16 vCPUs (Intel Xeon).", "melt, quench and vibrations of the glass with PET-MAD, 6 runs (105 atoms): 2,201 to 2,334 s each on 4 vCPUs (AMD EPYC).", "r²SCAN relaxation of the glass in our DFT code, 6 runs (105 atoms): 218 to 777 s each on 16 vCPUs (AMD EPYC, Intel Xeon).", "levels of the glass in our DFT code, once with HSE06 and twice with dielectric-dependent PBE0, 6 runs (105 atoms): 454 to 1,635 s each on 16 vCPUs (AMD EPYC, Intel Xeon).", "melt and quench of the insulator on the channel with PET-MAD, 10 runs (279 atoms): 1,330 to 20,921 s each on 16 vCPUs (AMD EPYC).", "r²SCAN relaxation of the stack in our DFT code, 10 runs (375 atoms): 250 to 1,006 s each on 16 vCPUs (AMD EPYC, Intel Xeon)."]}